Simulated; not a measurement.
{"formula": "Ga4AlSb5", "space_group": "R3m", "property": "point defect", "of": {"defect": "Al on Ga's site", "site": ["Ga", "3a", 0, 0, 0.2004]}, "method": {"name": "HSE06 supercell at one k-point, with the atoms held where r²SCAN+rVV10 left them after a search in PBEsol, and corrected for its size", "program": "VASP 6.6.1, with our DFT code for the band gap and the permittivities, and pydefect 0.10.1 for the correction", "known_error": "This sort of defect wasn't checked systematically, but donors' levels deeper than 0.1 eV were 0.3 eV from measured ones on average, and anion vacancies' 0.5 eV."}, "notes": ["Charges from +2 to −2 were calculated, in a supercell of 70 atoms whose images lie 11.4 Å apart. There, at one mean-value k-point, away from Γ, VASP relaxed 17 defect structures with PBEsol, and then, with r²SCAN+rVV10, the best at each charge that the defect held. A relaxation stops, often at its first step in the second functional, once it is predicted to gain under 4 meV more in the first or 8 meV in the second, and that gain is counted. One that runs out of steps may have up to 50 meV left. The size correction (after Kumagai and Oba) uses a static permittivity of 15.0 to 15.2 by axis. Of three sites it is on the one that is lowest at a charge of 0, by 0.01 and 0.01 eV in PBEsol. Its other charges were started only there, and on another site its levels may differ. Of the four sites that Ga has, only three were calculated.", "An electron that might trap itself beside it wasn't sought. Only the nearest neighbours are listed, so longer bonds may be left out.", "The remaining notes are on the crystal's structure and ground state.", "Without spin–orbit coupling, a narrow gap in r²SCAN+rVV10 of a compound of Sb, Te, Hg or Tl can be too wide as well as too narrow.", "With spin–orbit coupling a gap in r²SCAN+rVV10 is usually too narrow, so it needn't be nearer the real one than the gap without."], "values": {"host_band_gap_eV": 0.96, "stable_charges": [0], "transition_levels": []}, "structure": {"cell": {"a": 4.325, "c": 52.961}, "sites": [["Ga", "3a", 0, 0, 0], ["Ga", "3a", 0, 0, 0.2004], ["Ga", "3a", 0, 0, 0.3998], ["Ga", "3a", 0, 0, 0.6002], ["Al", "3a", 0, 0, 0.8], ["Sb", "3a", 0, 0, 0.0499], ["Sb", "3a", 0, 0, 0.2503], ["Sb", "3a", 0, 0, 0.4498], ["Sb", "3a", 0, 0, 0.6501], ["Sb", "3a", 0, 0, 0.8504]], "relaxed_in": "r²SCAN+rVV10", "starting_structure": "a guess, made by putting other elements into another crystal's structure, and relaxing or resizing it with learned potentials"}, "ground_state": {"method": "r²SCAN+rVV10", "program": "our DFT code", "energy_above_hull_meV_per_atom": 1, "magnetic_order": "none"}, "notes_on_the_results": {"notes": ["VASP then ran HSE06 on one of the defect's structures and on the perfect cell, with the atoms held. Those are the states that were stable in r²SCAN or might become so, and the hybrid hasn't tested any other charge. The valence-band top is the perfect cell's highest level, moved by r²SCAN's step from its k-point to the true top, and the gap of 1.0 eV is HSE06's by our DFT code. These values leave out spin–orbit coupling, which narrows the ground state's gap by 0.21 eV.", "The defect is neutral at every Fermi level, with no level found in the gap. No positive state was found to be stable in the gap. No negative state was found to be stable in the gap.", "Counting from the valence-band top, the study from r²SCAN+rVV10's energies, in the same gap, has no level in the gap.", "At a charge of 0, it has 4 Sb at 2.66 Å, where Ga had 4 Sb at 2.65 Å."]}, "run_times": {"this_property": ["Our DFT code, r²SCAN single point, 2 runs (10 atoms): 9 s (49 k-points) and 15 s (169 k-points) on 4 vCPUs (AMD EPYC).", "Our DFT code, r²SCAN single point with band energies, 3 runs (10 atoms, 100 k-points): from 14 s (bands at 7 k-points) to 27 s (bands at 55 k-points) on 4 vCPUs (AMD EPYC), summing to 57 s.", "Our DFT code, HSE06 single point with band energies (10 atoms, 64 k-points, bands at 2 k-points): 2.0 min on 16 vCPUs (AMD EPYC).", "Our DFT code, r²SCAN DFPT Γ-point phonons, permittivity and Born charges with their ground state (10 atoms, 169 k-points, further k-points of its own for the field's response): 4.4 min on 16 vCPUs (AMD EPYC).", "pydefect, finite-size charge corrections, 12 runs: 2 to 3 s each on 4 vCPUs (AMD EPYC), summing to 28 s.", "Its runs, timed or not, include those on the perfect crystal, and the semilocal search for the defect's structures."]}}